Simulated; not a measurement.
{"series": "the reactions of one O vacancy (at O147, a vacancy of O) in a stack of SiO₂ on Ge(001), by the reagent", "what_changes": "the reagent", "about": "These values are gathered from the members' own records, and the series may have further members that aren't given here. A pair of members is compared in the methods that have both. The methods disagree on it if two put it in opposite orders, each by more than any stated margin, and it's otherwise too close to tell if one is within that margin. Signs are counted likewise. A percentage is null where the mean size is within the margin. Agreement between methods doesn't show that they're right.", "quantities": [{"quantity": "the barrier from the start, in eV", "methods_and_checks": [{"for": ["H that leaves"], "about": "Plane-wave PAW DFT, with waves that fade out about a cutoff of 510 eV and end at 561, the one k-point (¼, ¼, ¼) and 0.01 eV of Gaussian smearing. A learned potential proposed each route, and r²SCAN and HSE06 each relaxed its ends and its elastic band, unless a member's note says otherwise. The other hybrids are single points on HSE06's path, and the other functionals on r²SCAN's. Each member has its own lowest route, so the partner atoms can differ, as well as what the series changes. A route has a start and an end. Each is this route's own local minimum, with the reactants or the products side by side, and their lowest form can lie well under it. Against 10 measured activation energies of H₂'s reaction with dangling bonds and of the H's loss, with zero-point terms, HSE06 was 0.35 eV off on average (16% of their size). That missed our marks, but beat predicting no change between like cases. The others' mean misses were: HISS 0.36 eV (17%), r²SCAN 0.39 eV (18%). At the Si and Ge of a channel, its barriers counted from H₂ in the gas were on average 0.33 eV too low (21%), and its energies to free an H atom 0.48 eV too high (18%). Some of the measured barriers count from H₂ dissolved in the oxide, which could move that first error by 0.1 eV (6%) either way. Those are all in Si, SiGe, SiC or SiO₂, and no other material's, passivant's or step's energy was checked."}, {"for": ["H₂", "H₂O"], "about": "Plane-wave PAW DFT, with waves that fade out about a cutoff of 510 eV and end at 561, the one k-point (¼, ¼, ¼) and 0.01 eV of Gaussian smearing. A learned potential proposed each route, and r²SCAN and HSE06 each relaxed its ends and its elastic band, unless a member's note says otherwise. The other hybrids are single points on HSE06's path, and the other functionals on r²SCAN's. Each member has its own lowest route, so the partner atoms can differ, as well as what the series changes. A route has a start and an end. Each is this route's own local minimum, with the reactants or the products side by side, and their lowest form can lie well under it. A site alone was relaxed once from the clean stack's structure, with no search for lower forms. Against 10 measured activation energies of H₂'s reaction with dangling bonds and of the H's loss, with zero-point terms, HSE06 was 0.35 eV off on average (16% of their size). That missed our marks, but beat predicting no change between like cases. The others' mean misses were: HISS 0.36 eV (17%), r²SCAN 0.39 eV (18%). At the Si and Ge of a channel, its barriers counted from H₂ in the gas were on average 0.33 eV too low (21%), and its energies to free an H atom 0.48 eV too high (18%). Some of the measured barriers count from H₂ dissolved in the oxide, which could move that first error by 0.1 eV (6%) either way. Those are all in Si, SiGe, SiC or SiO₂, and no other material's, passivant's or step's energy was checked."}], "members": [{"member": "H that leaves", "note": "The step is Si–H–Ge → Si–Ge + H on a nearby anion, in a cell of charge +1. In r²SCAN another route's end, with the products placed otherwise, lies 0.52 eV under this one's, so the barrier from there is that much higher.", "HSE06": 1.71, "HISS": 1.91, "r²SCAN": 1.73}, {"member": "H₂", "note": "The step is Si–Ge + H₂ → Si–H + H–Ge. In HSE06 and r²SCAN the program warned that an end may lie above its minimum, which would make the barrier from it too low. In HSE06 and r²SCAN an atom over 5 Å away moves by over 0.4 Å between the ends, so the energies may include a change in the stack itself. In HSE06 the path passes a well of at least 0.73 eV, so it is more than one step, and only one of its tops was climbed. In HSE06 the path dips at least 0.20 eV under its start on that side of the top, so the barrier from that dip is higher. In r²SCAN the path passes a well of at least 0.41 eV, so it is more than one step, and only one of its tops was climbed. In r²SCAN the path dips at least 0.24 eV under its start on that side of the top, so the barrier from that dip is higher. In r²SCAN another route's start, with the reactants placed otherwise, lies 0.40 eV under this one's, so the barrier from there is that much higher.", "HSE06": 1.0, "HISS": 0.96, "r²SCAN": 0.94, "r²SCAN+rVV10": 0.95, "RPBE": 1.06}, {"member": "H₂O", "note": "The step is Si–Ge + H₂O → Si–OH + H–Ge. In HSE06 and r²SCAN an atom over 5 Å away moves by over 0.4 Å between the ends, so the energies may include a change in the stack itself. In HSE06 the path passes a well of at least 0.50 eV, so it is more than one step, and only one of its tops was climbed. In r²SCAN the path passes a well of at least 0.39 eV, so it is more than one step, and only one of its tops was climbed.", "HSE06": 1.11, "HISS": 1.01, "r²SCAN": 1.05, "r²SCAN+rVV10": 1.06, "RPBE": 1.45}], "agreement": {"margin": 0.05, "all methods": {"on_each_member's_sign": {"agree": 3, "disagree": 0}, "on_each_pair's_order": {"agree": 2, "disagree": 0, "too_close_to_tell": 1}}, "HISS against HSE06": {"on_each_member's_sign": {"agree": 3, "disagree": 0}, "on_each_pair's_order": {"agree": 2, "disagree": 0, "too_close_to_tell": 1}, "mean_difference": 0.02, "mean_absolute_difference_as_percent_of_the_mean_size": 8.9, "mean_absolute_difference_in_changes_between_members_as_percent_of_their_mean_size": 42.3}, "r²SCAN against HSE06": {"on_each_member's_sign": {"agree": 3, "disagree": 0}, "on_each_pair's_order": {"agree": 3, "disagree": 0}, "mean_difference": -0.0333, "mean_absolute_difference_as_percent_of_the_mean_size": 3.7, "mean_absolute_difference_in_changes_between_members_as_percent_of_their_mean_size": 11.3}, "r²SCAN+rVV10 against HSE06": {"on_each_member's_sign": {"agree": 2, "disagree": 0}, "on_each_pair's_order": {"agree": 1, "disagree": 0}, "mean_difference": -0.05, "mean_absolute_difference_as_percent_of_the_mean_size": 4.7, "mean_absolute_difference_in_changes_between_members_as_percent_of_their_mean_size": 0.0}, "RPBE against HSE06": {"on_each_member's_sign": {"agree": 2, "disagree": 0}, "on_each_pair's_order": {"agree": 1, "disagree": 0}, "mean_difference": 0.2, "mean_absolute_difference_as_percent_of_the_mean_size": 19.0, "mean_absolute_difference_in_changes_between_members_as_percent_of_their_mean_size": 254.5}}}, {"quantity": "the reverse barrier, in eV", "methods_and_checks": [{"for": ["H that leaves"], "about": "Plane-wave PAW DFT, with waves that fade out about a cutoff of 510 eV and end at 561, the one k-point (¼, ¼, ¼) and 0.01 eV of Gaussian smearing. A learned potential proposed each route, and r²SCAN and HSE06 each relaxed its ends and its elastic band, unless a member's note says otherwise. The other hybrids are single points on HSE06's path, and the other functionals on r²SCAN's. Each member has its own lowest route, so the partner atoms can differ, as well as what the series changes. A route has a start and an end. Each is this route's own local minimum, with the reactants or the products side by side, and their lowest form can lie well under it. Against 10 measured activation energies of H₂'s reaction with dangling bonds and of the H's loss, with zero-point terms, HSE06 was 0.35 eV off on average (16% of their size). That missed our marks, but beat predicting no change between like cases. The others' mean misses were: HISS 0.36 eV (17%), r²SCAN 0.39 eV (18%). At the Si and Ge of a channel, its barriers counted from H₂ in the gas were on average 0.33 eV too low (21%), and its energies to free an H atom 0.48 eV too high (18%). Some of the measured barriers count from H₂ dissolved in the oxide, which could move that first error by 0.1 eV (6%) either way. Those are all in Si, SiGe, SiC or SiO₂, and no other material's, passivant's or step's energy was checked."}, {"for": ["H₂", "H₂O"], "about": "Plane-wave PAW DFT, with waves that fade out about a cutoff of 510 eV and end at 561, the one k-point (¼, ¼, ¼) and 0.01 eV of Gaussian smearing. A learned potential proposed each route, and r²SCAN and HSE06 each relaxed its ends and its elastic band, unless a member's note says otherwise. The other hybrids are single points on HSE06's path, and the other functionals on r²SCAN's. Each member has its own lowest route, so the partner atoms can differ, as well as what the series changes. A route has a start and an end. Each is this route's own local minimum, with the reactants or the products side by side, and their lowest form can lie well under it. A site alone was relaxed once from the clean stack's structure, with no search for lower forms. Against 10 measured activation energies of H₂'s reaction with dangling bonds and of the H's loss, with zero-point terms, HSE06 was 0.35 eV off on average (16% of their size). That missed our marks, but beat predicting no change between like cases. The others' mean misses were: HISS 0.36 eV (17%), r²SCAN 0.39 eV (18%). At the Si and Ge of a channel, its barriers counted from H₂ in the gas were on average 0.33 eV too low (21%), and its energies to free an H atom 0.48 eV too high (18%). Some of the measured barriers count from H₂ dissolved in the oxide, which could move that first error by 0.1 eV (6%) either way. Those are all in Si, SiGe, SiC or SiO₂, and no other material's, passivant's or step's energy was checked."}], "members": [{"member": "H that leaves", "note": "The step is Si–H–Ge → Si–Ge + H on a nearby anion, in a cell of charge +1. In r²SCAN another route's end, with the products placed otherwise, lies 0.52 eV under this one's, so the barrier from there is that much higher.", "HSE06": 1.86, "HISS": 2.03, "r²SCAN": 1.77}, {"member": "H₂", "note": "The step is Si–Ge + H₂ → Si–H + H–Ge. In HSE06 and r²SCAN the program warned that an end may lie above its minimum, which would make the barrier from it too low. In HSE06 and r²SCAN an atom over 5 Å away moves by over 0.4 Å between the ends, so the energies may include a change in the stack itself. In HSE06 the path passes a well of at least 0.73 eV, so it is more than one step, and only one of its tops was climbed. In HSE06 the path dips at least 0.20 eV under its start on that side of the top, so the barrier from that dip is higher. In r²SCAN the path passes a well of at least 0.41 eV, so it is more than one step, and only one of its tops was climbed. In r²SCAN the path dips at least 0.24 eV under its start on that side of the top, so the barrier from that dip is higher. In r²SCAN another route's start, with the reactants placed otherwise, lies 0.40 eV under this one's, so the barrier from there is that much higher.", "HSE06": 1.71, "HISS": 1.91, "r²SCAN": 1.64, "r²SCAN+rVV10": 1.62, "RPBE": 1.41}, {"member": "H₂O", "note": "The step is Si–Ge + H₂O → Si–OH + H–Ge. In HSE06 and r²SCAN an atom over 5 Å away moves by over 0.4 Å between the ends, so the energies may include a change in the stack itself. In HSE06 the path passes a well of at least 0.50 eV, so it is more than one step, and only one of its tops was climbed. In r²SCAN the path passes a well of at least 0.39 eV, so it is more than one step, and only one of its tops was climbed.", "HSE06": 1.39, "HISS": 1.58, "r²SCAN": 1.35, "r²SCAN+rVV10": 1.33, "RPBE": 1.14}], "agreement": {"margin": 0.05, "all methods": {"on_each_member's_sign": {"agree": 3, "disagree": 0}, "on_each_pair's_order": {"agree": 3, "disagree": 0}}, "HISS against HSE06": {"on_each_member's_sign": {"agree": 3, "disagree": 0}, "on_each_pair's_order": {"agree": 3, "disagree": 0}, "mean_difference": 0.187, "mean_absolute_difference_as_percent_of_the_mean_size": 11.3, "mean_absolute_difference_in_changes_between_members_as_percent_of_their_mean_size": 6.4}, "r²SCAN against HSE06": {"on_each_member's_sign": {"agree": 3, "disagree": 0}, "on_each_pair's_order": {"agree": 3, "disagree": 0}, "mean_difference": -0.0667, "mean_absolute_difference_as_percent_of_the_mean_size": 4.0, "mean_absolute_difference_in_changes_between_members_as_percent_of_their_mean_size": 10.6}, "r²SCAN+rVV10 against HSE06": {"on_each_member's_sign": {"agree": 2, "disagree": 0}, "on_each_pair's_order": {"agree": 1, "disagree": 0}, "mean_difference": -0.075, "mean_absolute_difference_as_percent_of_the_mean_size": 4.8, "mean_absolute_difference_in_changes_between_members_as_percent_of_their_mean_size": 9.4}, "RPBE against HSE06": {"on_each_member's_sign": {"agree": 2, "disagree": 0}, "on_each_pair's_order": {"agree": 1, "disagree": 0}, "mean_difference": -0.275, "mean_absolute_difference_as_percent_of_the_mean_size": 17.7, "mean_absolute_difference_in_changes_between_members_as_percent_of_their_mean_size": 15.6}}}, {"quantity": "the reaction energy, in eV", "methods_and_checks": [{"for": ["H that leaves"], "about": "Plane-wave PAW DFT, with waves that fade out about a cutoff of 510 eV and end at 561, the one k-point (¼, ¼, ¼) and 0.01 eV of Gaussian smearing. A learned potential proposed each route, and r²SCAN and HSE06 each relaxed its ends and its elastic band, unless a member's note says otherwise. The other hybrids are single points on HSE06's path, and the other functionals on r²SCAN's. Each member has its own lowest route, so the partner atoms can differ, as well as what the series changes. A route has a start and an end. Each is this route's own local minimum, with the reactants or the products side by side, and their lowest form can lie well under it. Against 10 measured activation energies of H₂'s reaction with dangling bonds and of the H's loss, with zero-point terms, HSE06 was 0.35 eV off on average (16% of their size). That missed our marks, but beat predicting no change between like cases. The others' mean misses were: HISS 0.36 eV (17%), r²SCAN 0.39 eV (18%). At the Si and Ge of a channel, its barriers counted from H₂ in the gas were on average 0.33 eV too low (21%), and its energies to free an H atom 0.48 eV too high (18%). Some of the measured barriers count from H₂ dissolved in the oxide, which could move that first error by 0.1 eV (6%) either way. Those are all in Si, SiGe, SiC or SiO₂, and no other material's, passivant's or step's energy was checked."}, {"for": ["H₂", "H₂O"], "about": "Plane-wave PAW DFT, with waves that fade out about a cutoff of 510 eV and end at 561, the one k-point (¼, ¼, ¼) and 0.01 eV of Gaussian smearing. A learned potential proposed each route, and r²SCAN and HSE06 each relaxed its ends and its elastic band, unless a member's note says otherwise. The other hybrids are single points on HSE06's path, and the other functionals on r²SCAN's. Each member has its own lowest route, so the partner atoms can differ, as well as what the series changes. A route has a start and an end. Each is this route's own local minimum, with the reactants or the products side by side, and their lowest form can lie well under it. A site alone was relaxed once from the clean stack's structure, with no search for lower forms. Against 10 measured activation energies of H₂'s reaction with dangling bonds and of the H's loss, with zero-point terms, HSE06 was 0.35 eV off on average (16% of their size). That missed our marks, but beat predicting no change between like cases. The others' mean misses were: HISS 0.36 eV (17%), r²SCAN 0.39 eV (18%). At the Si and Ge of a channel, its barriers counted from H₂ in the gas were on average 0.33 eV too low (21%), and its energies to free an H atom 0.48 eV too high (18%). Some of the measured barriers count from H₂ dissolved in the oxide, which could move that first error by 0.1 eV (6%) either way. Those are all in Si, SiGe, SiC or SiO₂, and no other material's, passivant's or step's energy was checked."}], "members": [{"member": "H that leaves", "note": "The step is Si–H–Ge → Si–Ge + H on a nearby anion, in a cell of charge +1. In r²SCAN another route's end, with the products placed otherwise, lies 0.52 eV under this one's, so the barrier from there is that much higher.", "HSE06": -0.15, "HISS": -0.13, "r²SCAN": -0.04}, {"member": "H₂", "note": "The step is Si–Ge + H₂ → Si–H + H–Ge. In HSE06 and r²SCAN the program warned that an end may lie above its minimum, which would make the barrier from it too low. In HSE06 and r²SCAN an atom over 5 Å away moves by over 0.4 Å between the ends, so the energies may include a change in the stack itself. In HSE06 the path passes a well of at least 0.73 eV, so it is more than one step, and only one of its tops was climbed. In HSE06 the path dips at least 0.20 eV under its start on that side of the top, so the barrier from that dip is higher. In r²SCAN the path passes a well of at least 0.41 eV, so it is more than one step, and only one of its tops was climbed. In r²SCAN the path dips at least 0.24 eV under its start on that side of the top, so the barrier from that dip is higher. In r²SCAN another route's start, with the reactants placed otherwise, lies 0.40 eV under this one's, so the barrier from there is that much higher.", "HSE06": -0.7, "HISS": -0.95, "r²SCAN": -0.71, "r²SCAN+rVV10": -0.68, "RPBE": -0.35}, {"member": "H₂O", "note": "The step is Si–Ge + H₂O → Si–OH + H–Ge. In HSE06 and r²SCAN an atom over 5 Å away moves by over 0.4 Å between the ends, so the energies may include a change in the stack itself. In HSE06 the path passes a well of at least 0.50 eV, so it is more than one step, and only one of its tops was climbed. In r²SCAN the path passes a well of at least 0.39 eV, so it is more than one step, and only one of its tops was climbed.", "HSE06": -0.28, "HISS": -0.57, "r²SCAN": -0.3, "r²SCAN+rVV10": -0.27, "RPBE": 0.31}], "agreement": {"margin": 0.05, "all methods": {"on_each_member's_sign": {"agree": 1, "disagree": 1, "too_close_to_tell": 1}, "on_each_pair's_order": {"agree": 3, "disagree": 0}}, "HISS against HSE06": {"on_each_member's_sign": {"agree": 3, "disagree": 0}, "on_each_pair's_order": {"agree": 3, "disagree": 0}, "mean_difference": -0.173, "mean_absolute_difference_as_percent_of_the_mean_size": 49.6, "mean_absolute_difference_in_changes_between_members_as_percent_of_their_mean_size": 56.4}, "r²SCAN against HSE06": {"on_each_member's_sign": {"agree": 2, "disagree": 0, "too_close_to_tell": 1}, "on_each_pair's_order": {"agree": 3, "disagree": 0}, "mean_difference": 0.0267, "mean_absolute_difference_as_percent_of_the_mean_size": 12.4, "mean_absolute_difference_in_changes_between_members_as_percent_of_their_mean_size": 23.6}, "r²SCAN+rVV10 against HSE06": {"on_each_member's_sign": {"agree": 2, "disagree": 0}, "on_each_pair's_order": {"agree": 1, "disagree": 0}, "mean_difference": 0.015, "mean_absolute_difference_as_percent_of_the_mean_size": 3.1, "mean_absolute_difference_in_changes_between_members_as_percent_of_their_mean_size": 2.4}, "RPBE against HSE06": {"on_each_member's_sign": {"agree": 1, "disagree": 1}, "on_each_pair's_order": {"agree": 1, "disagree": 0}, "mean_difference": 0.47, "mean_absolute_difference_as_percent_of_the_mean_size": 95.9, "mean_absolute_difference_in_changes_between_members_as_percent_of_their_mean_size": 57.1}}}, {"quantity": "the top's height over the separated reactants, with the site neutral, any molecule in the gas and any carrier at the band edge of Ge, in eV", "methods_and_checks": ["Plane-wave PAW DFT, with waves that fade out about a cutoff of 510 eV and end at 561, the one k-point (¼, ¼, ¼) and 0.01 eV of Gaussian smearing. A learned potential proposed each route, and r²SCAN and HSE06 each relaxed its ends and its elastic band, unless a member's note says otherwise. The other hybrids are single points on HSE06's path, and the other functionals on r²SCAN's. Each member has its own lowest route, so the partner atoms can differ, as well as what the series changes. A route has a start and an end. Each is this route's own local minimum, with the reactants or the products side by side, and their lowest form can lie well under it. A site alone was relaxed once from the clean stack's structure, with no search for lower forms. Against 10 measured activation energies of H₂'s reaction with dangling bonds and of the H's loss, with zero-point terms, HSE06 was 0.35 eV off on average (16% of their size). That missed our marks, but beat predicting no change between like cases. The others' mean misses were: HISS 0.36 eV (17%), r²SCAN 0.39 eV (18%). At the Si and Ge of a channel, its barriers counted from H₂ in the gas were on average 0.33 eV too low (21%), and its energies to free an H atom 0.48 eV too high (18%). Some of the measured barriers count from H₂ dissolved in the oxide, which could move that first error by 0.1 eV (6%) either way. Those are all in Si, SiGe, SiC or SiO₂, and no other material's, passivant's or step's energy was checked."], "members": [{"member": "H₂", "note": "The step is Si–Ge + H₂ → Si–H + H–Ge. In HSE06 and r²SCAN the program warned that an end may lie above its minimum, which would make the barrier from it too low. In HSE06 and r²SCAN an atom over 5 Å away moves by over 0.4 Å between the ends, so the energies may include a change in the stack itself. In HSE06 the path passes a well of at least 0.73 eV, so it is more than one step, and only one of its tops was climbed. In HSE06 the path dips at least 0.20 eV under its start on that side of the top, so the barrier from that dip is higher. In r²SCAN the path passes a well of at least 0.41 eV, so it is more than one step, and only one of its tops was climbed. In r²SCAN the path dips at least 0.24 eV under its start on that side of the top, so the barrier from that dip is higher. In r²SCAN another route's start, with the reactants placed otherwise, lies 0.40 eV under this one's, so the barrier from there is that much higher.", "HSE06": 1.96, "HISS": 1.91, "r²SCAN": 1.88, "r²SCAN+rVV10": 1.79, "RPBE": 2.3}, {"member": "H₂O", "note": "The step is Si–Ge + H₂O → Si–OH + H–Ge. In HSE06 and r²SCAN an atom over 5 Å away moves by over 0.4 Å between the ends, so the energies may include a change in the stack itself. In HSE06 the path passes a well of at least 0.50 eV, so it is more than one step, and only one of its tops was climbed. In r²SCAN the path passes a well of at least 0.39 eV, so it is more than one step, and only one of its tops was climbed.", "HSE06": 0.91, "HISS": 0.79, "r²SCAN": 0.62, "r²SCAN+rVV10": 0.43, "RPBE": 1.54}], "agreement": {"margin": 0.05, "all methods": {"on_each_member's_sign": {"agree": 2, "disagree": 0}, "on_each_pair's_order": {"agree": 1, "disagree": 0}}, "HISS against HSE06": {"on_each_member's_sign": {"agree": 2, "disagree": 0}, "on_each_pair's_order": {"agree": 1, "disagree": 0}, "mean_difference": -0.085, "mean_absolute_difference_as_percent_of_the_mean_size": 5.9, "mean_absolute_difference_in_changes_between_members_as_percent_of_their_mean_size": 6.7}, "r²SCAN against HSE06": {"on_each_member's_sign": {"agree": 2, "disagree": 0}, "on_each_pair's_order": {"agree": 1, "disagree": 0}, "mean_difference": -0.185, "mean_absolute_difference_as_percent_of_the_mean_size": 12.9, "mean_absolute_difference_in_changes_between_members_as_percent_of_their_mean_size": 20.0}, "r²SCAN+rVV10 against HSE06": {"on_each_member's_sign": {"agree": 2, "disagree": 0}, "on_each_pair's_order": {"agree": 1, "disagree": 0}, "mean_difference": -0.325, "mean_absolute_difference_as_percent_of_the_mean_size": 22.6, "mean_absolute_difference_in_changes_between_members_as_percent_of_their_mean_size": 29.5}, "RPBE against HSE06": {"on_each_member's_sign": {"agree": 2, "disagree": 0}, "on_each_pair's_order": {"agree": 1, "disagree": 0}, "mean_difference": 0.485, "mean_absolute_difference_as_percent_of_the_mean_size": 33.8, "mean_absolute_difference_in_changes_between_members_as_percent_of_their_mean_size": 27.6}}}]}